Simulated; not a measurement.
{"title": "First ligand exchange, on Ge(100)-(2×1), with one OH and one H on each dimer, and every OH on the same side of the row: Ti(OiPr)₄ binds at O–H and loses OiPr as iPrOH", "sort": "first ligand exchange", "process": "Steps of this sort occur in a precursor's half-cycle of atomic layer deposition. These molecules and this surface are one of many combinations that were calculated for comparison, and need not be a working process.", "equation": "O–H* + Ti(OiPr)₄ → O–Ti(OiPr)₃* + iPrOH", "notation": "A star marks what is bound to the surface. OiPr is isopropoxo.", "surface": "Ge(100)-(2×1), with one OH and one H on each dimer, and every OH on the same side of the row", "molecules": ["Ti(OiPr)₄, tetraisopropoxotitanium (TTIP)", "iPrOH, isopropanol"], "series": [{"series": "on several surfaces: Ti(OiPr)₄ binds at X–H and loses OiPr as iPrOH", "what_changes": "the surface", "here": "Ge(100)-(2×1), with one OH and one H on each dimer, and every OH on the same side of the row"}, {"series": "on Ge(100)-(2×1), with one OH and one H on each dimer, and every OH on the same side of the row: TiL₄ binds at O–H and loses L as HL", "what_changes": "the ligand L", "here": "OiPr"}], "method": {"slab": "The slab was cut from the bulk crystal, with 7 atomic layers and an H-capped back. The lowest 2 layers and their H are held. The best arrangements from annealing with the learned potential PET-MAD-S were at most 0.01 eV lower in DFT. The cell has r²SCAN+rVV10's own lattice constants. For this record DFT relaxed all but the 32 held atoms of the slab's 84 (Ge₅₆H₂₄O₄), in a periodic cell of 11.31 by 11.31 Å at 90° (1.28 nm²) that is 30 Å high.", "dft": "Plane-wave PAW DFT in our DFT code, with a cutoff of 540 eV (around which the plane waves fade out), a 2×2 mesh of k-points shifted from Γ by 0.5 and 0.5 of a step, Gaussian smearing of 0.01 eV and a dipole correction. Each gas is one molecule in a box, at the same cutoff. Structures were converged on r²SCAN+rVV10's own forces, to 0.03 eV/Å unless a doubt says otherwise, by our optimiser, in which a learned potential only chooses the next point. Each energy is then a single point with a search for lower electronic states, magnetic ones included. The values in HSE06-D3(BJ), rev-vdW-DF2, RPBE and ωB97M-V are such single points on r²SCAN+rVV10's structures, and not those methods' own minima or saddles. RPBE has no dispersion term, so can put a state that dispersion binds, as it does a large adsorbed molecule, far too high.", "search": "Paths were searched with the potential PET-MAD (PET-MAD-S 1.6, learned from r²SCAN without spin), with D3(BJ) added. From 6 choices of reacting atoms it relaxed 224 poses with the bonds half made, tried to climb from 32 of them to saddles, and drove the bonds from 20 other starts, and found 46 paths, repeats included. The choices were of these sorts: at an OH bonded to one Ge, with that group's own hydrogen; at an OH bonded to one Ge, with that group's own hydrogen, from a start that also touches an OH bonded to one Ge. A second learned potential made 192 further searches for saddles and relaxed 200 poses of the adsorbed gas. The path that is given began as the second potential's proposal. 10 of the lowest paths were then tried in DFT. The record gives one that runs downhill from the gas if there is one, and otherwise the lowest, preferring those without side reactions. Each saddle has a negative curvature in DFT, and was followed down on both sides. A lower path, or another reaction altogether, may exist. Any barrier between the gas and the path's start wasn't searched for in DFT.", "zero_point_terms": "They are harmonic, from the vibrations of 13 atoms at and around the reacting bonds, with all the others held. Each is for r²SCAN+rVV10's own states, and needn't suit a method whose value is between others. None is given for a value whose free molecule isn't wholly among those atoms.", "warnings": "The optimiser's points go through the program's interface for dynamics, which can warn of a trajectory's energy whenever the search jumps to an unrelated structure. A real change of electronic state at a given structure shows against its single point, and is then listed as a doubt."}, "known_errors": ["This sort of step missed our check against measurements. Against 4 measured apparent activation energies, of silanes with silica's OH and of water with Al–CH₃, with zero-point terms added, r²SCAN+rVV10 was off by 0.27 eV on average (31% of their mean size), and too low in 2. On the same structures the error was 0.26 eV (30%) in HSE06-D3(BJ), 0.28 eV (33%) in rev-vdW-DF2, 0.48 eV (56%) in RPBE. Of 5 differences over 0.3 eV between those cases, r²SCAN+rVV10 had the right sign in 3, and was off by 0.45 eV (55%) on average. One reference was measured in supercritical CO₂, and one is our slope through two measured rates. No barrier of a metal precursor, or on a nitride, was checked. As a rough test of energies, one molecule's ligand exchanges in r²SCAN+rVV10 released this share of a whole cycle's measured heat, which includes the film's condensation: 72% for Al₂O₃.", "In 97 random steps of this kind, searched with one potential, a second search with twice the tries found a path more than 0.1 eV lower, or one with no barrier, in 16, where barriers averaged 0.9 eV. Three slower ones hadn't ended, and neither search can find a mechanism that wasn't among its routes.", "On our structures, mostly of non-metals, VASP's single points repeated 133 of r²SCAN+rVV10's barriers to 0.008 eV on average (1% of their mean size), and 159 reaction energies to 0.012 eV (1%). A finer k-mesh moved such values by under 0.01 eV on average (under 1%), and by 0.17 eV at most.", "Energies are electronic ones, extrapolated to no smearing, with no zero-point, thermal or entropy terms and no spin–orbit coupling. They hold for this slab and coverage, and the slab's size wasn't varied for this case."], "doubts": ["Some of these results are doubtful; see the notes after them."], "reacting_bonds": {"site_and_mechanism": "at an OH bonded to one Ge, with that group's own hydrogen, from a start that also touches an OH bonded to one Ge (as the search began, since a pair that it drew together doesn't meet on the path)", "bonds_to_form": ["H84–O89", "Ti85–O83"], "bonds_to_break": ["O83–H84"], "pairs_that_the_search_drew_together": ["Ti85–O73"], "bonds_free_to_break_or_stay": ["Ti85–O89"]}, "outcome": "One saddle was found on the path. The path's largest rise is from the path's end to the products apart.", "values": [{"quantity": "barrier", "definition": "The energy of the saddle less that of the path's start.", "eV": {"r²SCAN+rVV10": 0.31, "HSE06-D3(BJ)": 0.36, "rev-vdW-DF2": 0.32, "RPBE": 0.57, "ωB97M-V": 0.42}, "agreement": "The slab's 4 methods with dispersion span 0.11 eV, or 35% of r²SCAN+rVV10's value.", "zero_point_term_to_add_eV": {"r²SCAN+rVV10": -0.11}}, {"quantity": "saddle's energy from the gas", "definition": "The energy of the saddle less that of the reactants apart. It's negative where the saddle lies below the gas's level.", "eV": {"r²SCAN+rVV10": -0.99, "HSE06-D3(BJ)": -1.0, "rev-vdW-DF2": -0.81, "RPBE": 1.02, "ωB97M-V": -0.93}, "agreement": "The slab's 4 methods with dispersion agree on the sign, and span 0.19 eV, or 19% of r²SCAN+rVV10's value. RPBE, without dispersion, has the opposite sign to r²SCAN+rVV10."}, {"quantity": "reverse barrier", "definition": "The energy of the saddle less that of the path's end.", "eV": {"r²SCAN+rVV10": 0.41, "HSE06-D3(BJ)": 0.4, "rev-vdW-DF2": 0.35, "RPBE": 0.33, "ωB97M-V": 0.52}, "agreement": "The slab's 4 methods with dispersion span 0.17 eV, or 41% of r²SCAN+rVV10's value.", "zero_point_term_to_add_eV": {"r²SCAN+rVV10": -0.14}}, {"quantity": "largest rise", "definition": "Each method's own largest rise from one state to a later one, between the reactants and the products, among the states that it calculated. In r²SCAN+rVV10 it's from the path's end to the products apart.", "eV": {"r²SCAN+rVV10": 0.56, "HSE06-D3(BJ)": 0.39, "rev-vdW-DF2": 0.39, "RPBE": 1.02, "ωB97M-V": 0.55}, "agreement": "The slab's 4 methods with dispersion span 0.17 eV, or 30% of r²SCAN+rVV10's value."}, {"quantity": "adsorption energy", "definition": "The energy of the path's start less that of the reactants apart. It's negative where the gas binds, before it reacts. Only places near the reacting sites were searched.", "eV": {"r²SCAN+rVV10": -1.3, "HSE06-D3(BJ)": -1.35, "rev-vdW-DF2": -1.14, "RPBE": 0.45, "ωB97M-V": -1.35}, "agreement": "The slab's 4 methods with dispersion agree on the sign, and span 0.21 eV, or 16% of r²SCAN+rVV10's value. RPBE, without dispersion, has the opposite sign to r²SCAN+rVV10."}, {"quantity": "reaction energy", "definition": "The energy of the products apart less that of the reactants apart. It's negative where the step releases energy. The surface after was relaxed from this path's end, and may not be in its lowest form.", "eV": {"r²SCAN+rVV10": -0.84, "HSE06-D3(BJ)": -1.0, "rev-vdW-DF2": -0.78, "RPBE": 0.0, "ωB97M-V": -0.9}, "agreement": "The slab's 4 methods with dispersion agree on the sign, and span 0.22 eV, or 26% of r²SCAN+rVV10's value."}, {"quantity": "reaction energy to the lowest product found", "definition": "The same equation's energy, to the lowest product of a separate search over sites and conformers, which a learned potential proposed and DFT relaxed. No path to that product was calculated. This case's series take this value. Its route or site, before it relaxed: at an OH bonded to one Ge, with that group's own hydrogen. In it O81 is bonded to Ge55 and Ti85; Ti85 is bonded to O111, O100, O81 and O122. It's the lower of the two in r²SCAN+rVV10, but in RPBE the product of the plain reaction energy lies lower.", "eV": {"r²SCAN+rVV10": -0.9, "HSE06-D3(BJ)": -1.05, "rev-vdW-DF2": -0.83, "RPBE": 0.1, "ωB97M-V": -0.97}, "agreement": "The slab's 4 methods with dispersion agree on the sign, and span 0.22 eV, or 24% of r²SCAN+rVV10's value. RPBE, without dispersion, has the opposite sign to r²SCAN+rVV10."}, {"quantity": "reaction energy before anything leaves", "definition": "The energy of the path's end less that of the reactants apart.", "eV": {"r²SCAN+rVV10": -1.4, "HSE06-D3(BJ)": -1.39, "rev-vdW-DF2": -1.17, "RPBE": 0.69, "ωB97M-V": -1.45}, "agreement": "The slab's 4 methods with dispersion agree on the sign, and span 0.28 eV, or 20% of r²SCAN+rVV10's value. RPBE, without dispersion, has the opposite sign to r²SCAN+rVV10."}, {"quantity": "desorption energy of what leaves", "definition": "The energy of the products apart less that of the path's end. It includes the surface's relaxation afterwards, and no barrier to it was searched for.", "eV": {"r²SCAN+rVV10": 0.56, "HSE06-D3(BJ)": 0.39, "rev-vdW-DF2": 0.39, "RPBE": -0.69, "ωB97M-V": 0.55}, "agreement": "The slab's 4 methods with dispersion agree on the sign, and span 0.17 eV, or 30% of r²SCAN+rVV10's value. RPBE, without dispersion, has the opposite sign to r²SCAN+rVV10."}], "rate_constants": {"about": "log₁₀ of rates in s⁻¹ over one saddle at one site, by harmonic transition-state theory. Each takes its method's energies, and r²SCAN+rVV10's quantum vibrations of the atoms that the zero-point terms cover, with those under 50 cm⁻¹ raised to that. The spread is that of the methods with dispersion. It isn't the whole error, since tunnelling, other paths, anharmonic motion and the other atoms' entropy are left out. None is given where a barrier is too low for the theory, or from a molecule that the method binds by under 3kT. They haven't been checked against measurements, and aren't rates of growth or etching.", "tables": [{"of": "From the path's start over the saddle. The molecule can desorb instead, so this doesn't rank gases by how readily they react. The products lie above this saddle, so the whole step can be far slower.", "rates": [{"celsius": 100, "log10_per_second": {"r²SCAN+rVV10": 9.8, "HSE06-D3(BJ)": 9.2, "rev-vdW-DF2": 9.6, "RPBE": null, "ωB97M-V": 8.3}, "spread_in_decades": 1.5}, {"celsius": 200, "log10_per_second": {"r²SCAN+rVV10": 10.4, "HSE06-D3(BJ)": 10.0, "rev-vdW-DF2": 10.3, "RPBE": null, "ωB97M-V": 9.3}, "spread_in_decades": 1.1}, {"celsius": 300, "log10_per_second": {"r²SCAN+rVV10": 10.8, "HSE06-D3(BJ)": 10.4, "rev-vdW-DF2": 10.7, "RPBE": null, "ωB97M-V": 9.9}, "spread_in_decades": 0.9}, {"celsius": 400, "log10_per_second": {"r²SCAN+rVV10": 11.1, "HSE06-D3(BJ)": 10.8, "rev-vdW-DF2": 11.0, "RPBE": null, "ωB97M-V": 10.3}, "spread_in_decades": 0.8}]}, {"of": "Backwards from the path's end over the saddle. The molecule can desorb instead, so this doesn't rank gases by how readily they react.", "rates": [{"celsius": 100, "log10_per_second": {"r²SCAN+rVV10": 9.0, "HSE06-D3(BJ)": 9.2, "rev-vdW-DF2": 9.8, "RPBE": null, "ωB97M-V": 7.5}, "spread_in_decades": 2.3}, {"celsius": 200, "log10_per_second": {"r²SCAN+rVV10": 9.8, "HSE06-D3(BJ)": 10.0, "rev-vdW-DF2": 10.5, "RPBE": null, "ωB97M-V": 8.7}, "spread_in_decades": 1.8}, {"celsius": 300, "log10_per_second": {"r²SCAN+rVV10": 10.4, "HSE06-D3(BJ)": 10.5, "rev-vdW-DF2": 10.9, "RPBE": null, "ωB97M-V": 9.4}, "spread_in_decades": 1.5}, {"celsius": 400, "log10_per_second": {"r²SCAN+rVV10": 10.7, "HSE06-D3(BJ)": 10.9, "rev-vdW-DF2": 11.2, "RPBE": null, "ωB97M-V": 9.9}, "spread_in_decades": 1.3}]}]}, "states": {"about": "All of these are r²SCAN+rVV10's, unless a key names another method. An atom's number is its place in the cell, and a bonded neighbour is any atom within about 1.3 times the sum of the covalent radii, which at a saddle can be a mere contact. Energies count from the surface before the step, with any arriving gas far away. An imaginary wavenumber is from DFT's curvature along a direction that the optimiser's model gave, so its size is a lower limit. Stiff vibrations are the harmonic ones above 1300 cm⁻¹, of the atoms around the reacting bonds alone. Bader's charges are left out where their basins were doubtful, and on a slab with covalent bonds between like atoms, where their signs can mislead. Löwdin's are on another scale, and are too positive by the electrons that their orbitals miss, as their mean shows. A slab's gap and edges are those of the whole thin slab at its k-points, surface states and underside included, so they aren't the material's own. Those points omit Γ, so they can overstate even the slab's gap, and serve only to compare states. Where a molecule has no bound empty level, its LUMO is a state of its box. The dipole is the whole cell's, and is positive where its positive end is on top.", "in_order": [{"state": "the surface before the step", "is": "a minimum", "lengths_Å": {"O83–H84": 0.96}, "stiff_vibrations_per_cm": [3789, 3796], "bonded_neighbours_Å": {"O73": "H74 0.96, Ge49 1.80", "O83": "H84 0.96, Ge56 1.80", "H84": "O83 0.96"}, "loewdin_charges_e": {"O73": -0.72, "O83": -0.73, "H84": 0.42, "mean of all atoms": 0.03}, "gap_eV": {"r²SCAN+rVV10": 1.4, "HSE06-D3(BJ)": 1.8}, "band_edges_from_the_vacuum_eV": {"r²SCAN+rVV10": {"highest_filled": -5.07, "lowest_empty": -3.67}, "HSE06-D3(BJ)": {"highest_filled": -5.31, "lowest_empty": -3.5}}, "dipole_e_Å": -0.13}, {"state": "the arriving gas", "is": "a molecule of TiC₁₂H₂₈O₄", "lengths_Å": {"Ti85–O89": 1.8}, "stiff_vibrations_per_cm": [1303, 1345, 2964], "bonded_neighbours_Å": {"Ti85": "O89 1.80, O100 1.80, O111 1.81, O122 1.81", "O89": "C87 1.41, Ti85 1.80"}, "loewdin_charges_e": {"Ti85": 1.41, "O89": -0.55, "mean of all atoms": 0.04}, "homo_lumo_gap_eV": {"r²SCAN+rVV10": 4.69, "HSE06-D3(BJ)": 5.96}}, {"state": "the path's start", "is": "a minimum", "energy_eV": -1.3, "lengths_Å": {"H84–O89": 1.89, "Ti85–O83": 2.32, "O83–H84": 0.98, "Ti85–O73": 3.99, "Ti85–O89": 1.86}, "stiff_vibrations_per_cm": [1306, 1332, 2971, 3323, 3572], "bonded_neighbours_Å": {"O73": "H74 0.99, Ge49 1.78", "O83": "H84 0.98, Ge56 1.82, Ti85 2.32", "H84": "O83 0.98", "Ti85": "O100 1.79, O122 1.82, O89 1.86, O111 1.86, O83 2.32", "O89": "C87 1.41, Ti85 1.86"}, "loewdin_charges_e": {"O73": -0.73, "O83": -0.71, "H84": 0.41, "Ti85": 1.42, "O89": -0.57, "mean of all atoms": 0.03}, "gap_eV": {"r²SCAN+rVV10": 1.41, "HSE06-D3(BJ)": 1.81}, "dipole_e_Å": 0.21}, {"state": "the saddle", "is": "a saddle", "energy_eV": -0.99, "lengths_Å": {"H84–O89": 1.19, "Ti85–O83": 2.11, "O83–H84": 1.22, "Ti85–O73": 4.0, "Ti85–O89": 2.02}, "angles_deg": {"O83–H84–O89": 138, "Ti85–O89–H84": 80, "H84–O83–Ti85": 76, "O89–Ti85–O83": 66}, "imaginary_wavenumber_per_cm": 931, "stiff_vibrations_per_cm": [1311, 1362, 1769, 3007, 3352], "bonded_neighbours_Å": {"O73": "H74 0.98, Ge49 1.79", "O83": "H84 1.22, Ge56 1.79, Ti85 2.11", "H84": "O89 1.19, O83 1.22", "Ti85": "O122 1.79, O100 1.80, O111 1.85, O89 2.02, O83 2.11", "O89": "H84 1.19, C87 1.43, Ti85 2.02"}, "loewdin_charges_e": {"O73": -0.73, "O83": -0.75, "H84": 0.37, "Ti85": 1.43, "O89": -0.55, "mean of all atoms": 0.03}, "gap_eV": {"r²SCAN+rVV10": 1.4, "HSE06-D3(BJ)": 1.81}, "dipole_e_Å": 0.4}, {"state": "the path's end", "is": "a minimum", "energy_eV": -1.4, "lengths_Å": {"H84–O89": 0.98, "Ti85–O83": 1.89, "O83–H84": 2.33, "Ti85–O73": 4.1, "Ti85–O89": 2.21}, "stiff_vibrations_per_cm": [1315, 1421, 3089, 3331, 3549], "bonded_neighbours_Å": {"O73": "H74 0.99, Ge49 1.79", "O83": "Ge56 1.76, Ti85 1.89", "H84": "O89 0.98", "Ti85": "O122 1.79, O100 1.84, O111 1.86, O83 1.89, O89 2.21", "O89": "H84 0.98, C87 1.45, Ti85 2.21"}, "loewdin_charges_e": {"O73": -0.73, "O83": -0.75, "H84": 0.41, "Ti85": 1.44, "O89": -0.51, "mean of all atoms": 0.03}, "gap_eV": {"r²SCAN+rVV10": 1.39, "HSE06-D3(BJ)": 1.79}, "dipole_e_Å": 0.39}, {"state": "the surface after the step", "is": "a minimum", "lengths_Å": {"Ti85–O83": 1.81, "Ti85–O73": 3.9}, "stiff_vibrations_per_cm": [3362], "bonded_neighbours_Å": {"O73": "H74 0.98, Ge49 1.79", "O83": "Ge56 1.79, Ti85 1.81", "Ti85": "O100 1.78, O122 1.80, O83 1.81, O111 1.84"}, "loewdin_charges_e": {"O73": -0.73, "O83": -0.7, "Ti85": 1.42, "mean of all atoms": 0.03}, "gap_eV": {"r²SCAN+rVV10": 1.4, "HSE06-D3(BJ)": 1.8}, "band_edges_from_the_vacuum_eV": {"r²SCAN+rVV10": {"highest_filled": -4.58, "lowest_empty": -3.18}, "HSE06-D3(BJ)": {"highest_filled": -4.81, "lowest_empty": -3.01}}, "dipole_e_Å": 0.21}, {"state": "the leaving gas", "is": "a molecule of C₃H₈O", "lengths_Å": {"H84–O89": 0.96}, "stiff_vibrations_per_cm": [1340, 1390, 2949, 3810], "bonded_neighbours_Å": {"H84": "O89 0.96", "O89": "H84 0.96, C87 1.43"}, "loewdin_charges_e": {"H84": 0.41, "O89": -0.56, "mean of all atoms": 0.04}, "homo_lumo_gap_eV": {"r²SCAN+rVV10": 6.3, "HSE06-D3(BJ)": 6.89}}]}, "structures": {"about": "Positions in Å of the reacting groups and the atoms that hold them, with the vacuum along +z. The slab is periodic in its plane, so two bonded atoms may be printed a cell apart. The minima and saddles are r²SCAN+rVV10's.", "the path's start": "Ge49 6.24 5.14 15.31; Ge56 3.39 2.27 15.23; O73 5.99 5.83 16.94; H74 5.31 5.36 17.48; O83 2.86 2.78 16.89; H84 2.25 2.14 17.30; Ti85 3.97 3.01 18.92; C86 0.52 1.30 20.34; C87 2.01 1.03 20.17; C88 2.30 -0.41 19.79; O89 2.51 1.88 19.16; H90 0.35 2.34 20.61; H91 0.01 1.09 19.40; H92 0.10 0.66 21.12; H93 2.54 1.28 21.11; H94 1.80 -0.65 18.85; H95 3.37 -0.57 19.66; H96 1.94 -1.10 20.56; C97 5.10 5.05 21.81; C98 4.90 3.55 21.88; C99 3.93 3.14 22.99; O100 4.43 3.06 20.65; H101 5.73 5.32 20.97; H102 4.13 5.54 21.68; H103 5.56 5.42 22.73; H104 5.87 3.07 22.08; H105 3.83 2.06 23.04; H106 4.28 3.51 23.96; H107 2.95 3.57 22.79; C108 3.44 7.11 18.92; C109 2.91 5.79 18.38; C110 1.67 5.33 19.11; O111 3.94 4.81 18.47; H112 2.68 7.89 18.85; H113 3.71 6.99 19.98; H114 4.33 7.42 18.37; H115 2.67 5.91 17.31; H116 1.90 5.16 20.17; H117 1.29 4.39 18.69; H118 0.88 6.08 19.05; C119 6.42 0.55 19.52; C120 6.67 1.74 18.61; C121 7.51 2.81 19.29; O122 5.45 2.28 18.15; H123 7.37 0.10 19.84; H124 5.84 -0.22 19.00; H125 5.87 0.86 20.41; H126 7.21 1.39 17.72; H127 7.05 3.11 20.23; H128 8.51 2.44 19.49; H129 7.58 3.70 18.65", "the saddle": "Ge49 6.26 5.16 15.28; Ge56 3.38 2.25 15.30; O73 6.07 5.89 16.91; H74 5.43 5.39 17.46; O83 2.91 2.55 17.00; H84 2.68 1.60 17.73; Ti85 4.14 2.88 18.68; C86 0.99 1.20 19.97; C87 2.34 0.52 19.80; C88 2.22 -0.95 19.48; O89 3.09 1.15 18.76; H90 1.12 2.25 20.24; H91 0.43 1.14 19.03; H92 0.41 0.71 20.76; H93 2.93 0.66 20.71; H94 1.64 -1.09 18.57; H95 3.21 -1.39 19.34; H96 1.73 -1.49 20.30; C97 4.89 4.80 21.78; C98 4.48 3.34 21.78; C99 3.28 3.09 22.69; O100 4.18 2.91 20.48; H101 5.70 4.97 21.06; H102 4.04 5.43 21.50; H103 5.23 5.10 22.77; H104 5.32 2.73 22.14; H105 3.00 2.03 22.68; H106 3.51 3.38 23.72; H107 2.43 3.67 22.35; C108 3.38 6.92 18.76; C109 2.96 5.58 18.20; C110 1.75 5.01 18.93; O111 4.07 4.68 18.29; H112 2.55 7.63 18.69; H113 3.65 6.82 19.82; H114 4.23 7.32 18.22; H115 2.71 5.69 17.13; H116 2.00 4.84 19.98; H117 1.43 4.07 18.48; H118 0.92 5.71 18.88; C119 6.40 0.48 19.51; C120 6.88 1.68 18.70; C121 7.74 2.62 19.52; O122 5.78 2.40 18.16; H123 7.26 -0.10 19.85; H124 5.76 -0.16 18.91; H125 5.84 0.82 20.38; H126 7.46 1.31 17.84; H127 7.20 2.95 20.41; H128 8.66 2.12 19.84; H129 8.01 3.50 18.93", "the path's end": "Ge49 6.23 5.15 15.29; Ge56 3.35 2.26 15.28; O73 5.98 5.81 16.94; H74 5.33 5.30 17.46; O83 2.80 2.62 16.92; H84 1.88 0.81 18.05; Ti85 3.76 2.77 18.54; C86 0.74 0.72 20.39; C87 2.11 0.24 19.95; C88 2.17 -1.25 19.67; O89 2.52 0.96 18.77; H90 0.76 1.79 20.57; H91 -0.01 0.50 19.63; H92 0.44 0.22 21.31; H93 2.85 0.51 20.69; H94 1.48 -1.53 18.88; H95 3.18 -1.53 19.35; H96 1.92 -1.82 20.57; C97 4.43 4.60 21.65; C98 4.00 3.14 21.66; C99 2.85 2.91 22.63; O100 3.63 2.70 20.37; H101 5.19 4.78 20.88; H102 3.58 5.25 21.44; H103 4.84 4.87 22.62; H104 4.85 2.52 21.98; H105 2.56 1.86 22.65; H106 3.13 3.21 23.64; H107 1.98 3.50 22.32; C108 3.25 6.86 18.74; C109 2.86 5.50 18.21; C110 1.62 4.96 18.91; O111 3.96 4.61 18.36; H112 2.43 7.56 18.60; H113 3.47 6.80 19.81; H114 4.13 7.24 18.22; H115 2.64 5.57 17.13; H116 1.81 4.82 19.97; H117 1.29 4.01 18.47; H118 0.79 5.66 18.80; C119 6.15 0.41 19.59; C120 6.55 1.61 18.74; C121 7.31 2.66 19.54; O122 5.41 2.19 18.15; H123 7.03 -0.08 20.00; H124 5.60 -0.32 18.99; H125 5.51 0.74 20.41; H126 7.18 1.26 17.91; H127 6.72 2.96 20.40; H128 8.26 2.26 19.88; H129 7.50 3.54 18.92"}, "notes_on_the_results": {"doubts": ["In the saddle the molecule comes within 2.5 Å of its periodic image, so the values are those of a crowded layer."]}, "run_times": ["search for the step's paths with the learned potential PET-MAD and D3(BJ) (129 atoms): 4,265 s on 16 vCPUs (Intel Xeon).", "first guesses at the step's saddles with the learned potential PET-MAD and D3(BJ) (129 atoms): 492 s on 16 vCPUs (Intel Xeon).", "searches for saddles and their ends with a learned potential, and not DFT, 3 runs (129 atoms): 33 to 233 s each on one shared H100.", "turning groups about their bonds, with no energies: 4 s on 4 vCPUs (AMD EPYC).", "relaxations with a learned potential, and not DFT, 2 runs (117 to 129 atoms): 40 to 48 s each on one shared H100.", "checks of the proposed structures with the learned potential PET-MAD and D3(BJ), 2 runs (129 atoms): 68 to 319 s each on 8 vCPUs (AMD EPYC).", "r²SCAN+rVV10 relaxation in our DFT code, with the learned potential PET-MAD choosing the steps, 10 runs (84 to 129 atoms): 74 to 940 s each on 16 vCPUs (AMD EPYC, Intel Xeon).", "r²SCAN+rVV10 single point in our DFT code, with a search for lower electronic states, 13 runs (84 to 129 atoms): 175 to 1,078 s each on 16 vCPUs (AMD EPYC, Intel Xeon).", "r²SCAN+rVV10 relaxation of a molecule in our DFT code, with the learned potential PET-MAD choosing the steps (45 atoms): 53 s on 16 vCPUs (AMD EPYC).", "r²SCAN+rVV10 single point of a molecule in our DFT code, with a search for lower electronic states (45 atoms): 74 s on 16 vCPUs (AMD EPYC).", "r²SCAN+rVV10 search for saddles and their ends in our DFT code, with the learned potential PET-MAD choosing the steps (129 atoms): 5,563 s on 16 vCPUs (Intel Xeon).", "search for the lowest product with the learned potential PET-MAD and D3(BJ) (129 atoms): 662 s on 16 vCPUs (Intel Xeon).", "r²SCAN+rVV10 relaxation of a molecule in our DFT code, with the learned potential PET-MAD choosing the steps, 2 runs (12 atoms): 24 to 38 s each on 8 vCPUs (AMD EPYC).", "r²SCAN+rVV10 single point of a molecule in our DFT code, with a search for lower electronic states, 2 runs (12 atoms): 23 to 38 s each on 8 vCPUs (AMD EPYC).", "rev-vdW-DF2 single point in our DFT code, with a search for lower electronic states, 2 runs (84 to 117 atoms): 133 to 184 s each on 16 vCPUs (AMD EPYC).", "RPBE single point in our DFT code, with a search for lower electronic states, 2 runs (84 to 117 atoms): 99 to 112 s each on 16 vCPUs (AMD EPYC).", "HSE06-D3(BJ) single point in our DFT code, with a search for lower electronic states (117 atoms): 1,710 s on 16 vCPUs (Intel Xeon).", "a run of our DFT code that needed more memory (117 atoms): 1,159 s on 16 vCPUs (AMD EPYC).", "ωB97M-V single point in our DFT code, with a search for lower electronic states (117 atoms): 77 s on one H100.", "rev-vdW-DF2 single point of a molecule in our DFT code, with a search for lower electronic states (45 atoms): 37 s on 16 vCPUs (AMD EPYC).", "RPBE single point of a molecule in our DFT code, with a search for lower electronic states (45 atoms): 30 s on 16 vCPUs (AMD EPYC).", "HSE06-D3(BJ) single point of a molecule in our DFT code, with a search for lower electronic states (45 atoms): 26 s on one H200.", "ωB97M-V single point of a molecule in our DFT code, with a search for lower electronic states (45 atoms): 27 s on one H200.", "rev-vdW-DF2 single point of a molecule in our DFT code, with a search for lower electronic states (12 atoms): 120 s on 8 vCPUs (Intel Xeon).", "RPBE single point of a molecule in our DFT code, with a search for lower electronic states (12 atoms): 17 s on 8 vCPUs (AMD EPYC).", "HSE06-D3(BJ) single point of a molecule in our DFT code, with a search for lower electronic states (12 atoms): 29 s on 8 vCPUs (AMD EPYC 9755).", "ωB97M-V single point of a molecule in our DFT code, with a search for lower electronic states (12 atoms): 213 s on 8 vCPUs (Intel Xeon).", "HSE06-D3(BJ) single point in our DFT code, with a search for lower electronic states (84 atoms): 27 s on one H200.", "ωB97M-V single point in our DFT code, with a search for lower electronic states (84 atoms): 67 s on one H200.", "rev-vdW-DF2 single points on 4 structures in our DFT code, with a search for lower electronic states (129 atoms): 687 s on 16 vCPUs (Intel Xeon 6975P-C).", "RPBE single points on 4 structures in our DFT code, with a search for lower electronic states (129 atoms): 606 s on 16 vCPUs (AMD EPYC).", "HSE06-D3(BJ) single points on 4 structures in our DFT code, with a search for lower electronic states (129 atoms): 107 s on one H100.", "ωB97M-V single points on 4 structures in our DFT code, with a search for lower electronic states (129 atoms): 319 s on one H100.", "r²SCAN+rVV10 force constants by finite differences in our DFT code, 6 runs (45 to 129 atoms): 550 to 3,120 s each on 16 vCPUs (AMD EPYC, AMD EPYC 9755, Intel Xeon 6975P-C).", "r²SCAN+rVV10 force constants by finite differences in our DFT code (12 atoms): 118 s on 8 vCPUs (AMD EPYC 9755)."]}